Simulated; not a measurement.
{"title": "On LaF₃(0001), BCl₃ hands one Cl to one La atom that has 1 already, and leaves with one of the surface's halogen atoms", "sort": "barrier of a ligand exchange", "process": "A model of a step in thermal atomic layer etching. Materials and reagents are varied systematically, so this pair needn't be a known or workable etch.", "equation": "F* + BCl₃ → Cl* + BFCl₂", "notation": "A star marks what is bound to the surface. Each gas is the one written molecule, though some would condense or form dimers, as those of Al and Ga do strongly.", "surface": "LaF₃(0001). The reacting atom is one of the top La atoms, chosen for its low coordination. Before any exchange it has 9 F as neighbours, of which no F is terminal. Only paths that hand the ligand to that atom were searched. It already carries 1 Cl in place of as many of the surface's F, in the lowest form that a search with the potential and DFT's relaxations found.", "series": [{"series": "On fluorides and fluorinated surfaces, BCl₃ hands one Cl to a metal atom that has 1 already, and leaves with one of the surface's halogen atoms", "what_changes": "the surface", "here": "LaF₃(0001)"}, {"series": "On LaF₃(0001), a reagent hands one Cl to one La atom that has 1 already, and leaves with one of the surface's halogen atoms", "what_changes": "the reagent", "here": "BCl₃"}, {"series": "On LaF₃(0001), BCl₃ hands one Cl after another to one La atom", "what_changes": "the number that the atom has already", "here": 1}], "method": {"slab": "The slab was cut from the crystal, at r²SCAN+rVV10's lattice, as a stoichiometric and nonpolar one whose ending the learned potential PET-MAD chose. Both its sides were relaxed in r²SCAN+rVV10 before its lowest atoms were held. For this record DFT relaxed all but the 24 held atoms of the slab's 108 (La₂₇ClF₈₀), in a periodic cell of 12.39 by 12.39 Å at 60° (1.33 nm²) that is 27.5 Å high.", "dft": "Plane-wave PAW DFT, with a cutoff of 570 eV (around which the plane waves fade out), the Γ point alone, Gaussian smearing of 0.02 eV and a dipole correction. Each gas is one molecule in a box, at the same cutoff. Structures were converged on r²SCAN+rVV10's own forces, to 0.03 eV/Å unless a doubt says otherwise, by our optimiser, in which a learned potential only chooses the next point. Each energy is then a single point with a search for lower electronic states, magnetic ones included. The values in HSE06-D3(BJ), rev-vdW-DF2, RPBE and ωB97M-V are such single points on r²SCAN+rVV10's structures, and not those methods' own minima or saddles. RPBE has no dispersion term, so can put a state that dispersion binds, as it does a large adsorbed molecule, far too high.", "search": "Paths were searched with the potential PET-MAD (PET-MAD-S 1.6, learned from r²SCAN without spin), with D3(BJ) added. From 48 choices of reacting atoms it relaxed 254 poses with the bonds half made, tried to climb from 38 of them to saddles, and drove the bonds from 20 other starts, and found 38 paths, repeats included. The choices were of these sorts: B goes to a bridging F of the same La atom; B goes to a bridging F that isn't bonded to that La atom. 5 of the lowest paths were then tried in the DFT run that gave the path that was first chosen. Each saddle has a negative curvature in DFT, and was followed down on both sides. A lower path, or another reaction altogether, may exist. Where a path's products lie above its saddle, it was ranked mostly by their energy in the potential. The chosen path began with the reagent's centre already on the anion, so DFT also sought the way there, by drawing that bond apart. The potential also searched for deeper bound states, from about 30 starts in which the ligand had already passed.", "zero_point_terms": "They are harmonic, from the vibrations of 8 atoms at and around the reacting bonds, with all the others held.", "warnings": "The optimiser's points go through the program's interface for dynamics, which can warn of a trajectory's energy whenever the search jumps to an unrelated structure. A real change of electronic state at a given structure shows against its single point, and is then listed as a doubt."}, "known_errors": ["This sort missed our check against the temperatures at which chlorosilanes begin to exchange Cl for F on fluoride powders, which tests only an order. Over 14 cases, the path's highest point over the free reagent in r²SCAN+rVV10 put 16 of 22 like pairs (73%) in the measured order, where the mark was 75% and chance gives 50%. No other reagent or sort of surface was tested. Si(CH₃)₄, which doesn't react, lay above SiCl₄ on 5 of the 5 fluorides that have both values, where the mark was 5 of 6. No single step's measured barrier was found.", "A search with twice the effort and another seed led DFT to a highest saddle or a product over 0.1 eV lower in 8 of 28 repeated cases (by up to 1.19 eV), and to another sort of outcome in 3. On bare oxides alone, it found a lower one in 4 of 7. A finer k-mesh changed 14 cases' energies by 0.003 eV on average (0.4% of their mean size), and by at most 0.01.", "Molecules and crystals passed our check of the changes between like cases, against measured or tabulated enthalpies, which include the vibrations that these energies lack. r²SCAN+rVV10's mean errors, with their shares of the enthalpies' mean size, were 0.17 eV (5%) for 19 sublimations of halides, 0.10 eV (9%) for 13 gaseous dimers and adducts, 0.31 eV (33%) for 9 gas reactions that each exchange two to four F for Cl (half of it from InF₃ alone) and 0.33 eV (35%) for 4 reactions that form gaseous acetylacetonates. In the first two groups its values mostly lie above the enthalpies. On r²SCAN+rVV10's structures the four shares were 4, 8, 50 and 52% in HSE06-D3(BJ); 11, 10, 39 and 46% in rev-vdW-DF2; 43, 42, 41 and 53% in RPBE; 4, 5, 35 and 24% in ωB97M-V.", "Energies are electronic ones, extrapolated to no smearing, with no zero-point, thermal or entropy terms and no spin–orbit coupling. They hold for this slab and coverage, and the slab's size wasn't varied for this case."], "doubts": ["Some of these results are doubtful; see the notes after them."], "reacting_bonds": {"site_and_mechanism": "B goes to a bridging F of the same La atom", "bonds_to_form": ["Cl111–La27", "B109–F96"], "bonds_to_break": ["B109–Cl111"], "bonds_free_to_break_or_stay": ["F96–La27"]}, "outcome": "One saddle was found on the path. This path's largest rise is from the adsorbed complex to the products apart. Off this path, a larger rise is the leaving molecule's desorption (with any later settling of the surface), after the exchange, from the most strongly bound state that a separate search found. ", "values": [{"quantity": "barrier", "definition": "The energy of the saddle less that of the adsorbed complex. The path itself starts 0.05 eV above the latter, and no barrier between those two was calculated.", "eV": {"r²SCAN+rVV10": 0.41, "HSE06-D3(BJ)": 0.42, "rev-vdW-DF2": 0.38, "RPBE": 0.25, "ωB97M-V": 0.44}, "agreement": "The slab's 4 methods with dispersion span 0.06 eV, or 15% of r²SCAN+rVV10's value.", "zero_point_term_to_add_eV": {"r²SCAN+rVV10": 0.0}}, {"quantity": "saddle's energy from the gas", "definition": "The energy of the saddle less that of the reactants apart. It's negative where the saddle lies below the gas's level.", "eV": {"r²SCAN+rVV10": -0.86, "HSE06-D3(BJ)": -0.97, "rev-vdW-DF2": -0.65, "RPBE": 0.2, "ωB97M-V": -0.9}, "agreement": "The slab's 4 methods with dispersion agree on the sign, and span 0.32 eV, or 37% of r²SCAN+rVV10's value. RPBE, without dispersion, has the opposite sign to r²SCAN+rVV10.", "zero_point_term_to_add_eV": {"r²SCAN+rVV10": 0.04}}, {"quantity": "reverse barrier", "definition": "The energy of the saddle less that of the path's end.", "eV": {"r²SCAN+rVV10": 0.23, "HSE06-D3(BJ)": 0.23, "rev-vdW-DF2": 0.23, "RPBE": 0.41, "ωB97M-V": 0.25}, "agreement": "The slab's 4 methods with dispersion span 0.02 eV, or 9% of r²SCAN+rVV10's value.", "zero_point_term_to_add_eV": {"r²SCAN+rVV10": -0.01}}, {"quantity": "largest rise", "definition": "Each method's own largest rise from one state to a later one, between the reactants and the products, among the path's states that it calculated. In r²SCAN+rVV10 it's from the adsorbed complex to the products apart.", "eV": {"r²SCAN+rVV10": 0.53, "HSE06-D3(BJ)": 0.56, "rev-vdW-DF2": 0.4, "RPBE": 0.25, "ωB97M-V": 0.55}, "agreement": "The slab's 4 methods with dispersion span 0.16 eV, or 30% of r²SCAN+rVV10's value.", "zero_point_term_to_add_eV": {"r²SCAN+rVV10": 0.0}}, {"quantity": "adsorption energy", "definition": "The energy of the adsorbed complex less that of the reactants apart. It's negative where the gas binds. That state is a chemically bound adduct, with B109–F91 formed. Only places near the reacting sites were searched.", "eV": {"r²SCAN+rVV10": -1.27, "HSE06-D3(BJ)": -1.39, "rev-vdW-DF2": -1.03, "RPBE": -0.05, "ωB97M-V": -1.34}, "agreement": "The slab's 4 methods with dispersion agree on the sign, and span 0.36 eV, or 28% of r²SCAN+rVV10's value. RPBE, without dispersion, has the same sign as r²SCAN+rVV10.", "zero_point_term_to_add_eV": {"r²SCAN+rVV10": 0.03}}, {"quantity": "reaction energy", "definition": "The energy of the products apart less that of the reactants apart. It's negative where the step releases energy. The surface after was relaxed from this path's end, and may not be in its lowest form.", "eV": {"r²SCAN+rVV10": -0.74, "HSE06-D3(BJ)": -0.82, "rev-vdW-DF2": -0.63, "RPBE": -0.43, "ωB97M-V": -0.78}, "agreement": "The slab's 4 methods with dispersion agree on the sign, and span 0.19 eV, or 26% of r²SCAN+rVV10's value. RPBE, without dispersion, has the same sign as r²SCAN+rVV10.", "zero_point_term_to_add_eV": {"r²SCAN+rVV10": 0.03}}, {"quantity": "reaction energy before anything leaves", "definition": "The energy of the path's end less that of the reactants apart.", "eV": {"r²SCAN+rVV10": -1.09, "HSE06-D3(BJ)": -1.2, "rev-vdW-DF2": -0.88, "RPBE": -0.21, "ωB97M-V": -1.14}, "agreement": "The slab's 4 methods with dispersion agree on the sign, and span 0.32 eV, or 29% of r²SCAN+rVV10's value. RPBE, without dispersion, has the same sign as r²SCAN+rVV10.", "zero_point_term_to_add_eV": {"r²SCAN+rVV10": 0.04}}, {"quantity": "desorption energy of what leaves", "definition": "The energy of the products apart less that of the path's end. It includes the surface's relaxation afterwards, and no barrier to it was searched for.", "eV": {"r²SCAN+rVV10": 0.35, "HSE06-D3(BJ)": 0.38, "rev-vdW-DF2": 0.25, "RPBE": -0.22, "ωB97M-V": 0.36}, "agreement": "The slab's 4 methods with dispersion agree on the sign, and span 0.13 eV, or 37% of r²SCAN+rVV10's value. RPBE, without dispersion, has the opposite sign to r²SCAN+rVV10.", "zero_point_term_to_add_eV": {"r²SCAN+rVV10": -0.01}}, {"quantity": "energy of the deepest bound state that a separate search found", "definition": "From the reactants apart. The potential proposed it, and DFT relaxed it. The way into it wasn't calculated. In it the exchange is done, and the molecule that is to leave is still adsorbed. It has the bonds La3–F96 2.59, La5–Cl112 3.04, La15–Cl110 3.12, La22–Cl112 2.89, La27–Cl112 3.12, F93–B109 1.48, F96–B109 1.40, B109–Cl110 1.86 and B109–Cl111 1.79 Å.", "eV": {"r²SCAN+rVV10": -2.01, "HSE06-D3(BJ)": -2.13, "rev-vdW-DF2": -1.65, "RPBE": -0.55, "ωB97M-V": -2.08}, "agreement": "The slab's 4 methods with dispersion agree on the sign, and span 0.48 eV, or 24% of r²SCAN+rVV10's value. RPBE, without dispersion, has the same sign as r²SCAN+rVV10."}, {"quantity": "rise from that state", "definition": "The energy of the leaving gas and the surface after the step, less that state's. It is the leaving molecule's desorption (with any later settling of the surface), after the exchange, from the most strongly bound state that a separate search found. It matters only if the molecule reaches that state. The other values count from the path's own states.", "eV": {"r²SCAN+rVV10": 1.27, "HSE06-D3(BJ)": 1.31, "rev-vdW-DF2": 1.02, "RPBE": 0.13, "ωB97M-V": 1.3}, "agreement": "The slab's 4 methods with dispersion span 0.29 eV, or 23% of r²SCAN+rVV10's value."}], "rate_constants": {"about": "log₁₀ of rates in s⁻¹ over one saddle at one site, by harmonic transition-state theory. Each takes its method's energies, and r²SCAN+rVV10's quantum vibrations of the atoms that the zero-point terms cover, with those under 50 cm⁻¹ raised to that. The spread is that of the methods with dispersion. It isn't the whole error, since tunnelling, other paths, anharmonic motion and the other atoms' entropy are left out. None is given where a barrier is too low for the theory, or from a molecule that the method binds by under 3kT. They haven't been checked against measurements, and aren't rates of growth or etching.", "tables": [{"of": "From the adsorbed complex over the saddle. The molecule can desorb instead, so this doesn't rank gases by how readily they react. The products lie above this saddle, so the whole step can be far slower.", "rates": [{"celsius": 150, "log10_per_second": {"r²SCAN+rVV10": 7.9, "HSE06-D3(BJ)": 7.9, "rev-vdW-DF2": 8.3, "RPBE": null, "ωB97M-V": 7.6}, "spread_in_decades": 0.7}, {"celsius": 250, "log10_per_second": {"r²SCAN+rVV10": 8.9, "HSE06-D3(BJ)": 8.9, "rev-vdW-DF2": 9.2, "RPBE": null, "ωB97M-V": 8.7}, "spread_in_decades": 0.5}, {"celsius": 350, "log10_per_second": {"r²SCAN+rVV10": 9.6, "HSE06-D3(BJ)": 9.5, "rev-vdW-DF2": 9.8, "RPBE": null, "ωB97M-V": 9.3}, "spread_in_decades": 0.5}]}, {"of": "Backwards from the path's end over the saddle. The molecule can desorb instead, so this doesn't rank gases by how readily they react.", "rates": [{"celsius": 150, "log10_per_second": {"r²SCAN+rVV10": 8.8, "HSE06-D3(BJ)": 8.8, "rev-vdW-DF2": 8.8, "RPBE": null, "ωB97M-V": 8.6}, "spread_in_decades": 0.2}, {"celsius": 250, "log10_per_second": {"r²SCAN+rVV10": 9.3, "HSE06-D3(BJ)": 9.3, "rev-vdW-DF2": 9.3, "RPBE": null, "ωB97M-V": 9.2}, "spread_in_decades": 0.1}, {"celsius": 350, "log10_per_second": {"r²SCAN+rVV10": 9.7, "HSE06-D3(BJ)": 9.6, "rev-vdW-DF2": 9.6, "RPBE": null, "ωB97M-V": 9.5}, "spread_in_decades": 0.2}]}]}, "notes": ["Where two minima follow each other on the path, the saddle between them wasn't located. They can differ in conformation or in bonding.", "No saddle was located between the path's start and intermediate 1. But a chain of 27 DFT points joins them, in steps of at most 0.45 Å for an atom and 0.15 Å for a bond, and in r²SCAN+rVV10 its top lies at -0.95 eV, against -0.86 eV for the saddle.", "No saddle was located between intermediate 2 and the path's end. But a chain of 16 DFT points joins them, in steps of at most 0.45 Å for an atom and 0.15 Å for a bond, and in r²SCAN+rVV10 its top lies at -0.90 eV, against -0.86 eV for the saddle.", "The bond B109–F96 is already made at the path's start, so the reagent is chemically bound there. Any barrier on the way into that adduct is unknown."], "states": {"about": "All of these are r²SCAN+rVV10's, unless a key names another method. An atom's number is its place in the cell, and a bonded neighbour is any atom within about 1.3 times the sum of the covalent radii, which at a saddle can be a mere contact. Energies count from the surface before the step, with any arriving gas far away. An imaginary wavenumber is from DFT's curvature along a direction that the optimiser's model gave, so its size is a lower limit. Stiff vibrations are the harmonic ones above 1300 cm⁻¹, of the atoms around the reacting bonds alone. A slab's gap and edges are those of the whole thin slab at its k-points, surface states and underside included, so they aren't the material's own. Where a molecule has no bound empty level, its LUMO is a state of its box. The dipole is the whole cell's, and is positive where its positive end is on top.", "in_order": [{"state": "the surface before the step", "is": "a minimum", "lengths_Å": {"F96–La27": 2.81}, "bonded_neighbours_Å": {"La27": "8 F at 2.42 to 2.81, Cl108 2.92", "F96": "La22 2.43, La5 2.54, La27 2.81"}, "bader_charges_e": {"La27": 2.37, "F96": -0.81}, "gap_eV": {"r²SCAN+rVV10": 5.93, "HSE06-D3(BJ)": 7.71}, "band_edges_from_the_vacuum_eV": {"r²SCAN+rVV10": {"highest_filled": -8.21, "lowest_empty": -2.27}, "HSE06-D3(BJ)": {"highest_filled": -8.86, "lowest_empty": -1.15}}, "dipole_e_Å": -0.12}, {"state": "the arriving gas", "is": "a molecule of BCl₃", "lengths_Å": {"B109–Cl111": 1.74}, "bonded_neighbours_Å": {"B109": "Cl110 1.74, Cl111 1.74, Cl112 1.74", "Cl111": "B109 1.74"}, "bader_charges_e": {"B109": 2.12, "Cl111": -0.71}, "homo_lumo_gap_eV": {"r²SCAN+rVV10": 5.6, "HSE06-D3(BJ)": 6.52}}, {"state": "the adsorbed complex", "is": "a minimum off the path, the lowest that was found with the gas whole, which may lie at another site", "energy_eV": -1.27, "lengths_Å": {"B109–Cl111": 1.86, "B109–F91": 1.47, "Cl111–La16": 3.08}, "bonded_neighbours_Å": {"La16": "9 F at 2.36 to 3.06, Cl111 3.08", "F91": "B109 1.47, La7 2.67, La14 2.67", "B109": "F91 1.47, Cl110 1.80, Cl111 1.86, Cl112 1.86", "Cl111": "B109 1.86, La16 3.08"}, "bader_charges_e": {"La16": 2.38, "F91": -0.87, "B109": 2.18, "Cl111": -0.7, "sum over the atoms from the gas": 0.05}, "gap_eV": {"r²SCAN+rVV10": 4.98, "HSE06-D3(BJ)": 6.84}, "dipole_e_Å": -0.54, "other_bonds_since_the_reactants": "La7–Cl112, La16–Cl111 and F91–B109 formed"}, {"state": "the path's start", "is": "a minimum", "energy_eV": -1.22, "lengths_Å": {"Cl111–La27": 3.18, "B109–F96": 1.46, "B109–Cl111": 1.84, "F96–La27": 2.99}, "other_bonds_since_the_reactants": "La3–F93, La5–Cl110, La7–F90, La22–Cl112 and La27–F97 formed, and La3–F33, La5–F82, La7–F97 and La19–F63 parted"}, {"state": "intermediate 1", "is": "a minimum", "energy_eV": -0.98, "lengths_Å": {"Cl111–La27": 3.04, "B109–F96": 1.39, "B109–Cl111": 1.97, "F96–La27": 5.03}, "other_bonds_since_the_reactants": "La3–F93, La5–F92, La5–Cl111, La7–F90, La14–F95, La16–F91, La19–F56, La22–Cl112 and 1 more formed, and La3–F95, La5–F90, La7–F97, La14–F54, La15–F36, La16–F56, La19–F63, La22–F96 and 1 more parted"}, {"state": "the saddle", "is": "a saddle", "energy_eV": -0.86, "lengths_Å": {"Cl111–La27": 3.12, "B109–F96": 1.36, "B109–Cl111": 2.07, "F96–La27": 5.32}, "angles_deg": {"B109–Cl111–La27": 135, "F96–La27–Cl111": 22, "Cl111–B109–F96": 101, "La27–F96–B109": 61}, "imaginary_wavenumber_per_cm": 32, "bonded_neighbours_Å": {"La27": "F98 2.39, F74 2.40, F84 2.40, F86 2.46, F82 2.48, F85 2.49, F97 2.54, Cl108 3.08, Cl111 3.12", "F96": "B109 1.36", "B109": "F96 1.36, Cl110 1.78, Cl112 1.85, Cl111 2.07", "Cl111": "B109 2.07, La5 3.03, La27 3.12"}, "bader_charges_e": {"La27": 2.35, "F96": -0.87, "B109": 2.19, "Cl111": -0.69}, "gap_eV": {"r²SCAN+rVV10": 5.04, "HSE06-D3(BJ)": 7.0}, "dipole_e_Å": -0.54, "other_bonds_since_the_reactants": "La3–F93, La5–Cl111, La7–F90, La14–F95, La16–F91, La19–F56, La22–Cl112 and La27–F97 formed, and La3–F33, La3–F95, La5–F90, La5–F96, La7–F97, La14–F54, La15–F36, La16–F56 and 3 more parted"}, {"state": "intermediate 2", "is": "a minimum", "energy_eV": -0.9, "lengths_Å": {"Cl111–La27": 3.37, "B109–F96": 1.35, "B109–Cl111": 2.14, "F96–La27": 5.86}, "other_bonds_since_the_reactants": "La5–Cl111, La7–F90, La14–F95, La19–F56, La22–Cl112 and La27–F97 formed, and La3–F33, La5–F96, La7–F97, La14–F54, La16–F56, La19–F63, La22–F55 and La22–F96 parted"}, {"state": "the path's end", "is": "a minimum", "energy_eV": -1.09, "lengths_Å": {"Cl111–La27": 3.11, "B109–F96": 1.31, "B109–Cl111": 3.06, "F96–La27": 6.38}, "stiff_vibrations_per_cm": [1335], "bonded_neighbours_Å": {"La27": "F98 2.41, F84 2.42, F82 2.42, F74 2.44, F85 2.45, F86 2.53, F83 2.65, Cl108 2.92, Cl111 3.11", "F96": "B109 1.31", "B109": "F96 1.31, Cl110 1.74, Cl112 1.76", "Cl111": "La22 2.96, La5 3.00, La27 3.11"}, "bader_charges_e": {"La27": 2.35, "F96": -0.84, "B109": 2.27, "Cl111": -0.74}, "gap_eV": {"r²SCAN+rVV10": 5.88, "HSE06-D3(BJ)": 7.38}, "dipole_e_Å": -0.26, "other_bonds_since_the_reactants": "La5–Cl111, La22–Cl111 and La22–Cl112 formed, and La5–F96 and La22–F96 parted"}, {"state": "the surface after the step", "is": "a minimum", "lengths_Å": {"Cl111–La27": 3.1}, "bonded_neighbours_Å": {"La27": "F98 2.41, F84 2.43, F82 2.43, F74 2.44, F85 2.45, F86 2.53, F83 2.64, Cl108 2.92, Cl111 3.10", "Cl111": "La22 2.92, La5 3.03, La27 3.10"}, "bader_charges_e": {"La27": 2.35, "Cl111": -0.74}, "gap_eV": {"r²SCAN+rVV10": 5.87, "HSE06-D3(BJ)": 7.6}, "band_edges_from_the_vacuum_eV": {"r²SCAN+rVV10": {"highest_filled": -8.33, "lowest_empty": -2.46}, "HSE06-D3(BJ)": {"highest_filled": -8.97, "lowest_empty": -1.38}}, "dipole_e_Å": -0.29, "other_bonds_since_the_reactants": "La5–Cl111 and La22–Cl111 formed"}, {"state": "the leaving gas", "is": "a molecule of BCl₂F", "lengths_Å": {"B109–F96": 1.31}, "stiff_vibrations_per_cm": [1323], "bonded_neighbours_Å": {"F96": "B109 1.31", "B109": "F96 1.31, Cl110 1.74, Cl112 1.74"}, "bader_charges_e": {"F96": -0.84, "B109": 2.27}, "homo_lumo_gap_eV": {"r²SCAN+rVV10": 6.59, "HSE06-D3(BJ)": 7.53}}]}, "structures": {"about": "Positions in Å of the reacting groups and the atoms that hold them, with the vacuum along +z. The minima and saddles are r²SCAN+rVV10's. The slab is periodic in its plane, so two bonded atoms may be printed a cell apart.", "the path's start": "La5 1.96 6.08 14.46; La22 6.17 6.11 14.47; La27 4.14 2.37 14.50; F96 4.04 5.09 15.73; B109 3.95 4.99 17.19; Cl110 2.44 5.97 17.61; Cl111 3.74 3.20 17.55; Cl112 5.52 5.68 17.83", "the saddle": "La5 2.07 6.00 14.44; La22 6.38 6.04 14.53; La27 4.13 2.36 14.50; F96 3.69 6.97 17.11; B109 4.13 5.88 17.78; Cl110 3.58 5.72 19.47; Cl111 3.22 4.36 16.71; Cl112 5.95 5.61 17.56", "the path's end": "La5 2.10 6.02 14.43; La22 6.31 6.06 14.52; La27 3.98 2.41 14.49; F96 4.88 7.35 18.42; B109 5.56 6.27 18.67; Cl110 5.01 5.14 19.87; Cl111 4.21 4.94 16.28; Cl112 7.12 6.04 17.88", "the deeper bound state": "La3 -2.08 -1.37 14.55; La5 2.12 6.02 14.44; La15 -0.05 2.48 14.48; La22 6.33 6.07 14.48; La27 3.98 2.41 14.47; F74 4.27 2.16 12.06; F82 3.74 4.50 13.26; F83 1.89 1.59 13.22; F84 4.18 0.08 13.79; F85 1.93 3.63 15.05; F86 6.15 3.61 14.08; F93 -2.15 1.79 15.91; F96 -1.86 -0.25 16.87; F98 2.47 0.92 15.62; Cl108 5.95 1.29 16.26; B109 -1.81 1.11 17.18; Cl110 -0.04 1.61 17.48; Cl111 -2.99 1.60 18.43; Cl112 4.32 4.95 16.25"}, "notes_on_the_results": {"doubts": ["By the path's start, La3–F93 formed, and La3–F33 and La19–F63 parted too. The equation doesn't show that, and the energies include it.", "By intermediate 1, La16–F91 and La19–F56 formed, and La14–F54, La15–F36 and La16–F56 parted too. The equation doesn't show that, and the energies include it.", "At the saddle none of the step's own bonds is clearly forming or breaking: each is either well beyond a bond's length or little changed by the unstable mode, in which F96 moves most. So it's either a very loose saddle or that of another motion on the way, such as a group's turning. Values that rest on it are this path's, and a better path may lie lower.", "The scan of the way into the adduct rose to about the highest given state's energy or above, and the way in from beyond its end wasn't calculated. So a higher saddle further out isn't ruled out."]}, "run_times": ["search for low forms with the learned potential PET-MAD and D3(BJ), 2 runs (108 atoms): 1,321 to 1,524 s each on 16 vCPUs (AMD EPYC).", "r²SCAN+rVV10 relaxation, with the learned potential PET-MAD choosing the steps, 21 runs (108 to 112 atoms): 36 to 254 s each on 16 vCPUs (AMD EPYC, Intel Xeon, Intel Xeon 6975P-C, Intel Xeon Platinum 8488C).", "r²SCAN+rVV10 single point, with a search for lower electronic states, 29 runs (108 to 112 atoms): 63 to 378 s each on 16 vCPUs (AMD EPYC, AMD EPYC 9755, Intel Xeon, Intel Xeon 6975P-C, Intel Xeon Platinum 8488C).", "search for a molecule's low forms with the learned potential OrbMol-v2, 2 runs (4 atoms): 10 to 11 s each on 8 vCPUs (AMD EPYC).", "search for the step's paths with the learned potential PET-MAD and D3(BJ) (112 atoms): 7,636 s on 16 vCPUs (AMD EPYC).", "r²SCAN+rVV10 relaxation of a molecule in the DFT code, with the learned potential PET-MAD choosing the steps, 3 runs (4 atoms): 17 to 35 s each on 8 vCPUs (AMD EPYC, Intel Xeon).", "r²SCAN+rVV10 single point of a molecule in the DFT code, with a search for lower electronic states, 5 runs (4 atoms): 17 to 38 s each on 8 vCPUs (AMD EPYC, AMD EPYC 9755).", "r²SCAN+rVV10 search for saddles and their ends in the DFT code, with the learned potential PET-MAD choosing the steps, 3 runs (112 atoms): 873 to 11,792 s each on 16 vCPUs (AMD EPYC 9755, Intel Xeon).", "rev-vdW-DF2 single point of a molecule in the DFT code, with a search for lower electronic states, 4 runs (4 atoms): 12 to 36 s each on 8 vCPUs (AMD EPYC).", "RPBE single point of a molecule in the DFT code, with a search for lower electronic states, 4 runs (4 atoms): 7 to 18 s each on 8 vCPUs (AMD EPYC).", "HSE06-D3(BJ) single point of a molecule in the DFT code, with a search for lower electronic states, 4 runs (4 atoms): 13 to 36 s each on 8 vCPUs (AMD EPYC).", "ωB97M-V single point of a molecule in the DFT code, with a search for lower electronic states, 4 runs (4 atoms): 33 to 93 s each on 8 vCPUs (AMD EPYC).", "rev-vdW-DF2 single point, with a search for lower electronic states, 5 runs (108 to 112 atoms): 46 to 123 s each on 16 vCPUs (AMD EPYC, Intel Xeon).", "RPBE single point, with a search for lower electronic states, 5 runs (108 to 112 atoms): 44 to 92 s each on 16 vCPUs (AMD EPYC, Intel Xeon).", "HSE06-D3(BJ) single point, with a search for lower electronic states, 3 runs (108 to 112 atoms): 15 to 17 s each on one H100.", "ωB97M-V single point, with a search for lower electronic states, 2 runs (108 to 112 atoms): 33 to 43 s each on one H100.", "rev-vdW-DF2 single points on 4 structures in the DFT code, with a search for lower electronic states (112 atoms): 265 s on 16 vCPUs (AMD EPYC).", "RPBE single points on 4 structures in the DFT code, with a search for lower electronic states (112 atoms): 323 s on 16 vCPUs (AMD EPYC 9755).", "HSE06-D3(BJ) single points on 4 structures in the DFT code, with a search for lower electronic states (112 atoms): 60 s on one H100.", "ωB97M-V single points on 4 structures in the DFT code, with a search for lower electronic states (112 atoms): 152 s on one H100.", "r²SCAN+rVV10 force constants by finite differences in the DFT code, 8 runs (108 to 112 atoms): 259 to 1,027 s each on 16 vCPUs (AMD EPYC, AMD EPYC 9755, Intel Xeon, Intel Xeon 6975P-C).", "r²SCAN+rVV10 force constants by finite differences in the DFT code, 2 runs (4 atoms): 57 to 60 s each on 8 vCPUs (AMD EPYC).", "search for bound states with the learned potential PET-MAD and D3(BJ), 2 runs (112 atoms): 251 to 389 s each on 16 vCPUs (AMD EPYC).", "r²SCAN+rVV10 search for a saddle and its ends in the DFT code, with the learned potential PET-MAD choosing the steps, 2 runs (112 atoms): 394 to 785 s each on 16 vCPUs (Intel Xeon).", "r²SCAN+rVV10 chain of points between two minima in the DFT code, with the learned potential PET-MAD choosing the steps, 2 runs (112 atoms): 1,070 to 1,117 s each on 16 vCPUs (Intel Xeon 6975P-C).", "rev-vdW-DF2 single points on 3 structures in the DFT code, with a search for lower electronic states (112 atoms): 314 s on 16 vCPUs (Intel Xeon Platinum 8488C).", "RPBE single points on 3 structures in the DFT code, with a search for lower electronic states (112 atoms): 251 s on 16 vCPUs (AMD EPYC 9755).", "HSE06-D3(BJ) single points on 3 structures in the DFT code, with a search for lower electronic states (112 atoms): 61 s on one H100.", "ωB97M-V single points on 3 structures in the DFT code, with a search for lower electronic states (112 atoms): 113 s on one H100.", "ωB97M-V single point, with a search for lower electronic states, 3 runs (108 atoms): 36 to 40 s each on one H200.", "HSE06-D3(BJ) single point, with a search for lower electronic states, 2 runs (108 atoms): 15 to 19 s each on one H200.", "r²SCAN+rVV10 relaxation of a molecule in the DFT code, with the learned potential OrbMol-v2 choosing the steps, 2 runs (4 atoms): 14 to 22 s each on 16 vCPUs (AMD EPYC)."]}